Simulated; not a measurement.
{"subject": "Diffusion of one Al adatom on monolayer 1T-HfSe₂", "series": ["Adatoms on monolayer 1T-HfSe₂, in which the adatom changes", "Al adatoms on free-standing monolayers, in which the monolayer changes"], "substrate": "The cell has Hf₁₆Se₃₂ and one adatom, in 15.02 × 15.02 Å at 60°, and is 18.6 Å high. The sheet is free-standing, with no atom held, and its unstrained r²SCAN+rVV10 lattice constant is 3.755 Å. The clean slab was relaxed in each semilocal method, also from one random shake, which found nothing lower by over 0.02 eV.", "method": {"r²SCAN+rVV10": "Plane-wave PAW in the DFT code, with a cutoff of 450 eV (the middle of a smooth one), 2 × 2 k-points centred on Γ, Gaussian smearing of 0.01 eV extrapolated to zero, and a dipole correction. Spin is collinear, with a free moment. Each site and saddle is converged to 0.03 eV/Å on DFT's own forces, and each saddle's DFT curvature along its path is negative or nearly zero, unless a doubt says otherwise. Forces had an SCF tolerance of 1e-6 eV an atom, which is looser than the default. Each energy had the default, and the program's search for lower electronic states.", "rev-vdW-DF2": "Converged in the same way at its own lattice constant (-0.1%), with a cutoff of 420 eV. Its points began at r²SCAN+rVV10's, and it had no search of its own for other sites or paths.", "PBEsol": "Converged in the same way at its own lattice constant (-1.2%), with a cutoff of 420 eV. Its points began at r²SCAN+rVV10's, and it had no search of its own for other sites or paths.", "HSE06+D3(BJ)": "Single points on r²SCAN+rVV10's structures, at 420 eV, with the search for lower electronic states. D3 has its published weights, under which its coefficients can jump along a path, so the barriers are HSE06's without it. Only each route's highest saddle was repeated.", "search": "The learned potential PET-MAD-S v1.6.0 and then PET-OMat-S v1.0.0, corrected to this case's 14 r²SCAN+rVV10 points, proposed the structures. From 8 unlike places it found 2 sites and traced 2 paths between sites. Exchange with the surface's atoms isn't covered. Every energy here is DFT's, but which sites a saddle joins, and the stability of each point in other directions, rest on that corrected potential.", "left_out": "The energies have no zero-point or thermal part, and no spin–orbit coupling. The cell is neutral, and the surface has no defects but those named."}, "known_errors": ["Against 87 measured barriers on flat faces, mostly of metals, r²SCAN+rVV10's median error is 26% (0.08 eV), more often too high than too low, which misses our mark of 20%. Between cases that share an adatom or a substrate and differ by over 0.1 eV, it has the right order in 169 of 186 pairs, with a mean error of 47% of the mean difference. The measurements have errors too, and those of different laboratories sometimes differ severalfold. Only 9 of them aren't on metals (Ge(001), Si(001), TiO2(110), graphene), and there the median error is 31% (0.09 eV), or 26% in PBEsol.", "Against 26 measured adsorption energies of metal atoms, nearly all on metals, r²SCAN+rVV10's median error is 26% (0.53 eV; always guessing the measured median gives 15%), and it binds too strongly in 21. That misses our mark of 10%.", "A harder search from other starts, begun on another potential, was made for 10 random cases of this sort. It changed 1 of 8 barriers by over 0.03 eV (+0.03 eV), and 1 more had a value in only one of the searches. Rearranged structures are only met by chance, and it met one over 0.1 eV below the usual search's lowest in none of those cases. In one its lowest site was 0.4 eV (15%) higher.", "In 5 random cases on sheets, a wider cell changed barriers by a mean of 0.01 eV (2% of their mean size) and at most 0.02 eV, and adsorption energies by a mean of 0.03 eV (1% of their mean size) and at most 0.08 eV. In 1 case the larger cell gave no barrier."], "meanings": "An adsorption energy is from the clean slab and the free atom, and is negative where the atom binds. A barrier for hopping is the highest saddle on the lowest route that was found from the adatom's lowest site to a copy of it, less that site's energy. A structure counts as rearranged, and not as a site, if an atom of the slab has left its place, or if the adatom lies over 2 Å below where it would touch the slab from above (by covalent radii).", "doubts": ["Some of these results are doubtful; see the notes after them."], "energies_eV": {"barrier for hopping, in the easiest direction": {"r²SCAN+rVV10": 0.174, "rev-vdW-DF2": 0.156, "PBEsol": 0.236, "HSE06": 0.165}, "adsorption energy": {"r²SCAN+rVV10": -2.302, "rev-vdW-DF2": -2.431, "PBEsol": -2.764, "HSE06+D3(BJ)": -2.378}}, "agreement_between_methods": ["The barrier for hopping spans 0.080 eV among these 4 methods, or 44% of their mean size.", "The adsorption energy spans 0.462 eV among these 4 methods, or 19% of their mean size.", "They agree on the sign of each energy that more than one of them gives."], "rates_per_second": {"about": "At 25, 100, 250 and 400 °C, for crossing one copy of that saddle from the site that its barrier counts from, by transition-state theory with no tunnelling or recrossing. Every method takes r²SCAN+rVV10's prefactors, which treat the adatom alone, on a held slab, as a quantum harmonic oscillator. The prefactors haven't been checked against measurements, and an error of 0.1 eV in a barrier changes a rate 49-fold at 25 °C and 5.6-fold at 400 °C.", "hopping, in the easiest direction": {"prefactor": "3.2e12, 3.2e12, 3.2e12, 3.2e12 (from vibrations of 4.0, 4.0 and 5.0 THz at the site, and 4.4 and 5.6 THz across the saddle)", "note": "The barrier is under 3 kT from 400 °C in r²SCAN+rVV10, rev-vdW-DF2 and HSE06. The motion is then no longer by separate hops, and the rate is only a scale.", "r²SCAN+rVV10": "3.7e9, 1.4e10, 6.7e10, 1.6e11", "rev-vdW-DF2": "7.4e9, 2.5e10, 1.0e11, 2.2e11", "PBEsol": "3.3e8, 2.1e9, 1.7e10, 5.5e10", "HSE06": "5.2e9, 1.9e10, 8.2e10, 1.9e11", "fastest_over_slowest": "23, 12, 5.9, 4"}}, "routes_in_r²SCAN+rVV10": {"barrier for hopping, in the easiest direction": "Routes of this height span the whole plane. On the corrected potential one of them has 2 moves, of 2.2 and 2.2 Å, and advances by (-1.9, 3.2) Å."}, "sites_and_saddles_in_r²SCAN+rVV10": {"lowest site": {"place": "the site above a chalcogen of the lower plane", "nearest_neighbours_A": "3 Se at 2.72, 3 Hf at 3.94", "height_over_the_clean_slab's_outermost_atom_A": 1.67, "most_displaced_atom_of_the_slab": "Hf, by 0.06 Å", "adatom's_Bader_charge_e": 0.93, "adatom's_Hirshfeld_moment_muB": 0.0, "atoms_around_the_adatom_A": "Al 0.00 0.00 0.00; Se 1.87 -1.08 -1.65; Se -1.87 -1.08 -1.65; Se 0.00 2.16 -1.65; Hf 1.90 1.10 -3.27; Hf 0.00 -2.20 -3.27; Hf -1.90 1.10 -3.27"}, "saddle of the hop": {"energy_over_the_lowest_site_eV": 0.174, "place": "1.1 Å from the site above Hf", "nearest_neighbours_A": "2 Se at 2.66, 1 Se at 3.70, 1 Hf at 3.71", "height_over_the_clean_slab's_outermost_atom_A": 1.86, "most_displaced_atom_of_the_slab": "Hf, by 0.13 Å", "adatom's_Bader_charge_e": 0.87, "adatom's_Hirshfeld_moment_muB": 0.0, "adatom's_rough_share_of_the_motion_along_the_path": 0.96, "atoms_around_the_adatom_A": "Al 0.00 0.00 0.00; Se -1.87 0.01 -1.89; Se 1.87 0.01 -1.89; Se 0.00 -3.19 -1.87; Hf 0.00 -1.10 -3.55; Se 0.00 3.25 -1.84"}, "other site 1": {"energy_over_the_lowest_site_eV": 0.034, "place": "the site above Hf", "nearest_neighbours_A": "3 Se at 2.76, 1 Hf at 3.50", "height_over_the_clean_slab's_outermost_atom_A": 1.72, "most_displaced_atom_of_the_slab": "Hf, by 0.22 Å", "adatom's_Bader_charge_e": 0.86, "adatom's_Hirshfeld_moment_muB": 0.0, "cell's_moment_muB": 0.5, "atoms_around_the_adatom_A": "Al 0.00 0.00 0.00; Se -1.83 1.06 -1.77; Se 0.00 -2.12 -1.77; Se 1.83 1.06 -1.77; Hf 0.00 0.00 -3.50; Se 0.00 4.32 -1.72; Se -3.74 -2.16 -1.72; Se 3.74 -2.16 -1.72"}}, "clean_surface": {"band_edges_on_a_Γ_centred_3x3_mesh_from_the_vacuum_eV": {"r²SCAN+rVV10": [-5.9, -4.94], "HSE06+D3(BJ)": [-6.1, -4.78]}, "the_same_at_the_k_points_of_the_adatom's_runs,_which_can_miss_the_edges": {"r²SCAN+rVV10": [-5.9, -4.95], "HSE06+D3(BJ)": [-6.1, -4.78]}}, "free_atom": {"moment_muB": {"r²SCAN+rVV10": 1.0, "rev-vdW-DF2": 1.0, "PBEsol": 1.0, "HSE06+D3(BJ)": 1.0}}, "notes_on_the_results": {"doubts": ["In r²SCAN+rVV10 the lowest site, saddle of the hop and other site 1 have partly filled or nearly touching levels, so the energy and moment there may depend on the cell and the k-mesh, and no polaron was sought.", "For the lowest site and saddle of the hop, the program warned in HSE06+D3(BJ) of excitonic instability.", "For the lowest site and saddle of the hop, the program warned in HSE06+D3(BJ) that the state's uneven filling of the k-points may be an artefact of exact exchange.", "In HSE06+D3(BJ) the lowest site and saddle of the hop have partly filled or nearly touching levels, so the energy and moment there may depend on the cell and the k-mesh, and no polaron was sought."]}, "run_times": ["r²SCAN+rVV10 scan of a sheet's lattice constant in the DFT code (3 atoms): 20 s on 8 vCPUs (AMD EPYC).", "r²SCAN+rVV10 relaxation of a clean slab (48 atoms): 264 s on 16 vCPUs (AMD EPYC).", "search for sites and paths on the learned potential PET-MAD-S v1.6.0 (49 atoms): 29 s on 8 vCPUs (Intel Xeon).", "r²SCAN+rVV10 single points that steer the search in the DFT code, 4 runs (49 atoms): 12 to 17 s each on one H100.", "search for sites and paths on the learned potential PET-OMat-S v1.0.0, corrected to the DFT points so far, 2 runs (49 atoms): 95 to 100 s each on 8 vCPUs (Intel Xeon).", "r²SCAN+rVV10 points that settle a minimum, and its search for lower states, in the DFT code, 2 runs (49 atoms): 30 to 42 s each on one H100.", "r²SCAN+rVV10 points that settle a saddle, and its search for lower states, in the DFT code (49 atoms): 40 s on one H100.", "r²SCAN+rVV10 single point of a clean slab, with the search for lower states, in the DFT code (48 atoms): 236 s on 16 vCPUs (AMD EPYC).", "r²SCAN+rVV10 states of a free atom in the DFT code (1 atoms): 222 s on 8 vCPUs (AMD EPYC).", "r²SCAN+rVV10 single point of a clean slab, for its band edges, in the DFT code (48 atoms): 9 s on one H200.", "r²SCAN+rVV10 single points for the adatom's vibrations in the DFT code, 2 runs (49 atoms): 19 to 22 s each on one H100.", "rev-vdW-DF2 scan of a sheet's lattice constant in the DFT code (3 atoms): 25 s on 8 vCPUs (AMD EPYC).", "rev-vdW-DF2 relaxation of a clean slab, 2 runs (48 atoms): 17 to 152 s each on 16 vCPUs (AMD EPYC).", "rev-vdW-DF2 single point of a clean slab, with the search for lower states, in the DFT code (48 atoms): 123 s on 16 vCPUs (AMD EPYC).", "rev-vdW-DF2 states of a free atom in the DFT code (1 atoms): 147 s on 8 vCPUs (AMD EPYC).", "rev-vdW-DF2 points that settle a minimum, and its search for lower states, in the DFT code, 2 runs (49 atoms): 25 s each on one H100.", "rev-vdW-DF2 points that settle a saddle, and its search for lower states, in the DFT code (49 atoms): 35 s on one H100.", "PBEsol scan of a sheet's lattice constant in the DFT code (3 atoms): 18 s on 8 vCPUs (AMD EPYC).", "PBEsol relaxation of a clean slab, 2 runs (48 atoms): 10 to 121 s each on 16 vCPUs (AMD EPYC).", "PBEsol single point of a clean slab, with the search for lower states, in the DFT code (48 atoms): 105 s on 16 vCPUs (AMD EPYC).", "PBEsol states of a free atom in the DFT code (1 atoms): 65 s on 8 vCPUs (AMD EPYC).", "PBEsol points that settle a minimum, and its search for lower states, in the DFT code, 2 runs (49 atoms): 25 to 44 s each on one H100.", "PBEsol points that settle a saddle, and its search for lower states, in the DFT code (49 atoms): 28 s on one H100.", "HSE06+D3(BJ) single point of a clean slab, with the search for lower states, in the DFT code (48 atoms): 45 s on one H200.", "HSE06+D3(BJ) states of a free atom in the DFT code (1 atoms): 56 s on 8 vCPUs (AMD EPYC).", "HSE06+D3(BJ) single point of a clean slab, for its band edges, in the DFT code (48 atoms): 15 s on one H200.", "HSE06+D3(BJ) single points, with the search for lower states, in the DFT code (49 atoms): 119 s on one H100."]}